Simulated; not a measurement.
{"formula": "V2MoCr8", "space_group": "C2/m", "property": "orbital make-up of the electronic states", "method": {"name": "r²SCAN, with Löwdin's projections of the states", "program": "our DFT code", "known_error": "In our tests on 61 crystals, our DFT code and VASP agreed within 0.05 eV on a centre and 1 point on a share nine times in ten, but another choice of orbitals often changes a share by 10 to 60% of itself, and typically moves a centre by 0.1 eV, or by 0.3 for an early metal's d and 0.7 for a metal's p."}, "notes": ["Our DFT code projects the states on free atoms' orbitals, made orthogonal by Löwdin's method, and our own script averages over energy, so counts and shares are approximate.", "A shell's centre is the mean energy of the middle 80% of its filled states, over all its element's atoms, and its marks are the means around their 10% and 90% points. Its count includes its share of the bonds, so a formally empty shell has one too.", "Energies are from the Fermi level, and states are counted down to −17 eV. A shell may have gaps between its marks, so its centre is a mean and needn't be a level. Weight in a distant band can pull a mark far out, and the centre too.", "Densities of states are of both spins, and are converged to about 5%, except beside narrow peaks and in dips. Those at the Fermi level are averaged over about 0.1 eV, so beside a steep edge they take in its tail.", "The rest of the states lies in shells that aren't named, such as most elements' outer s, or in no orbital, as between the atoms. Most metals' empty p shells aren't projected on, so their neighbours' counts and shares take in part of that weight.", "The remaining notes are on the crystal's structure and ground state.", "r²SCAN puts the magnetic metals Cr, Fe and Co too low in energy beside many of their compounds, so one that has been made can seem unstable, most of all where that element is among its competing phases.", "r²SCAN can give a metal moments that are too large, or that the real one lacks, and can choose the wrong order."], "values": {"filled_shells": {"V 3d": {"electrons_per_atom": 3.9, "centre_eV": -1.39, "lower_mark_eV": -3.1, "upper_mark_eV": -0.3}, "Mo 4d": {"electrons_per_atom": 5.3, "centre_eV": -2.57, "lower_mark_eV": -4.1, "upper_mark_eV": -0.7}, "Cr 3d": {"electrons_per_atom": 5.1, "centre_eV": -1.98, "lower_mark_eV": -3.5, "upper_mark_eV": -0.7}}, "states_at_the_fermi_level_per_eV_per_atom": 0.49, "mean_states_per_eV_per_atom_in_ranges_from_the_fermi_level": {"−1.5 to 0 eV": 1.39, "−0.3 to 0 eV": 0.69, "0 to 0.3 eV": 0.41, "0 to 1.5 eV": 0.53}, "shares_at_the_fermi_level_percent": {"Cr 3d": 39, "V 3d": 36, "Mo 4d": 4, "the rest": 21}, "states_at_the_fermi_level_per_eV_per_atom_of_its_element": {"V 3d": 0.97, "Mo 4d": 0.24, "Cr 3d": 0.26}}, "structure": {"cell": {"a": 15.218, "b": 2.956, "c": 6.694, "beta": 105.47}, "sites": [["V", "4i", 0.2726, 0, 0.362], ["Mo", "2a", 0, 0, 0], ["Cr", "4i", 0.0909, 0, 0.4574], ["Cr", "4i", 0.1828, 0, 0.9088], ["Cr", "4i", 0.3635, 0, 0.819], ["Cr", "4i", 0.455, 0, 0.2749]], "relaxed_in": "r²SCAN", "starting_structure": "a calculated one from the Alexandria database"}, "ground_state": {"method": "r²SCAN", "program": "our DFT code", "energy_above_hull_meV_per_atom": 86, "magnetic_order": "antiferromagnetic"}, "notes_on_the_results": {"notes": ["Within 1.5 eV of the Fermi level the density of states, per eV and atom and averaged over about 0.1 eV, is highest (2.12) at −1.35 eV. Within 1.5 eV of the Fermi level it is lowest (0.19) at +0.60 eV."]}, "run_times": {"this_property": ["Our DFT code, r²SCAN single point with density of states (22 atoms, 216 k-points, 1,100-point k-mesh for the density of states, spin-polarised): 5.8 min on 16 vCPUs (AMD EPYC)."]}}